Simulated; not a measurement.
{"formula": "Na2ZnGe2Se6", "space_group": "I4/mcm", "property": "relaxed structure and formation energy", "method": {"name": "r²SCAN+rVV10", "program": "dft", "known_error": "On compounds with a large volume per atom in our tests, it missed measured formation enthalpies by 0.06 eV per atom and volumes by 1.7% on average. Its competing phases and elements may have used any of our builds. Put on one zero, their energies agreed within 0.13 meV per atom in nine of ten, but about one magnetic run in fifty ended in another state."}, "notes": ["A learned potential took the relaxation's first steps, and DFT finished it. No distortion of lower symmetry was looked for, except any that an order of spins or orbitals brings, so the crystal may be unstable against one.", "The hull is built from a list of measured and predicted phases of these elements, in the same method. Most of those were relaxed by a learned potential and then loosely by DFT, which in a few left the potential's cell as it was.", "A label such as Se1 counts that element's sites, in the structure's order.", "The formation energy is relative to bcc Na, hcp Zn, diamond Ge and trigonal Se.", "Our list of phases has no other structure of this formula, so none was compared.", "The gap in r²SCAN+rVV10 is typically 20 to 30% too narrow, by our tests."], "values": {"formation_energy_eV_per_atom": -0.721, "energy_above_hull_meV_per_atom": 8, "cohesive_energy_eV_per_atom": 3.29, "band_gap_eV": 1.62, "gap_is_direct": false, "least_direct_gap_eV": 1.74, "density_g_per_cm3": 4.32, "volume_Å3_per_atom": 25.52, "magnetic_order": "none", "dimensions_of_bonding": 3, "is_polar": false, "nearest_neighbours_Å": {"Ge–Se": 2.34, "Zn–Se": 2.48, "Na–Se": 3.0}, "neighbours": {"Na": "8 Se (4 at 3.00 and 4 at 3.62 Å)", "Zn": "4 Se at 2.48 Å [ZnSe₄ tetrahedron, angles 97 to 116°]", "Ge": "4 Se (2 at 2.34 and 2 at 2.41 Å) [GeSe₄ tetrahedron, angles 96 to 114°]", "Se1": "2 Ge at 2.41 Å (84° apart) and 4 Na at 3.62 Å", "Se2": "1 Ge at 2.34 Å, 1 Zn at 2.48 Å (Ge–Se–Zn 79°) and 2 Na at 3.00 Å"}, "shortest_distances_of_other_pairs_Å": {"Zn–Ge": 3.08, "Ge–Ge": 3.21, "Na–Ge": 3.91}, "lowest_mixture_of_other_formulas": [{"formula": "Na2Ge2Se5", "space_group": "Pna2_1", "share_of_atoms": 0.818, "formation_energy_eV_per_atom": -0.707, "structure_is_from": "the Materials Project"}, {"formula": "ZnSe", "space_group": "F-43m", "share_of_atoms": 0.182, "formation_energy_eV_per_atom": -0.828, "structure_is_from": "the Materials Project"}], "energy_above_that_mixture_meV_per_atom": 8}, "measured": ["Measured at an unlisted temperature: a = 7.757 Å and c = 18.734 Å (Zhou et al., Dalton Transactions, 2016; COD 7038847). The relaxed volume is 0.4% smaller. In the measured cell, the relaxed fractional coordinates put every atom within 0.02 Å of its measured place.", "Measured on Na2ZnGe2Se6 (tetragonal): band gap 2.36 eV.", "Measured: density 4.303 g/cm³ (tetragonal, X-ray density).", "Measured: volume 25.62 Å³/atom (293 K, diffraction)."], "structure": {"cell": {"a": 7.745, "c": 18.72}, "sites": [["Na", "8f", 0, 0, 0.1163], ["Zn", "4b", 0, 0.5, 0.25], ["Ge", "8g", 0, 0.5, 0.0857], ["Se", "8h", 0.164, 0.664, 0], ["Se", "16l", 0.1691, 0.6691, 0.3379]], "relaxed_in": "r²SCAN+rVV10", "before_relaxation": {"source": "a measured one from the Crystallography Open Database", "space_group": "I4/mcm", "cell": {"a": 7.757, "c": 18.734}, "sites": [["Na", "8f", 0, 0, 0.1171], ["Zn", "4b", 0, 0.5, 0.25], ["Ge", "8g", 0, 0.5, 0.0853], ["Se", "8h", 0.1623, 0.6623, 0], ["Se", "16l", 0.1683, 0.6683, 0.3386]]}}, "notes_on_the_results": {"notes": ["Through its 8 Se, Na shares a face with 1 Na, edges with 4 Na and 4 Ge, and corners with 4 Na, 4 Zn and 4 Ge. Through its 4 Se, Zn shares edges with 2 Ge, and corners with 8 Na. Through its 4 Se, Ge shares edges with 4 Na, 1 Zn and 1 Ge, and corners with 4 Na.", "No moments survive from a start with parallel spins.", "The band gap is indirect, from a point near k = (0.22, 0.22, 0) to the zone-boundary point k = (0, 0, 1). The least direct gap lies at the zone-boundary point k = (0, 0, 1). Here k is in the reciprocal axes of the conventional cell."]}, "run_times": {"relaxation_and_ground_state": ["r²SCAN+rVV10 single point (22 atoms, 16 k-points, spin-polarised): 17 s on 4 vCPUs (AMD EPYC).", "r²SCAN+rVV10 single point (22 atoms, 75 k-points): 10 s on 16 vCPUs (AMD EPYC).", "r²SCAN+rVV10 relaxation (22 atoms, 16 k-points, 7 steps): 11 s on 16 vCPUs (AMD EPYC).", "r²SCAN+rVV10 single point with band energies, 2 runs (22 atoms, 3×3×3 k-mesh): 10 s (bands at 41 k-points) and 18 s (bands at 17 k-points) on 16 vCPUs.", "Together these used 14 vCPU-minutes."]}}